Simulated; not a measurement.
{"formula": "La15GdO24", "space_group": "C2", "property": "lattice thermal conductivity", "of": {"temperature_K": 300}, "method": {"name": "the phonons' Boltzmann equation with three-phonon, four-phonon and isotope scattering but none by spins, and wave-like tunnelling between branches, on forces from r²SCAN", "program": "The DFT code, phono3py 4.13 and FourPhonon 1.3, with our own scripts for the force constants", "known_error": "In our test of r²SCAN near 300 K on 44 crystals that are bonded in three dimensions, it lay typically 13% above single crystals' measured values and 50% above polycrystals', and one in ten was off by a factor of 2. None of those was a metal or a magnet, or held hydrogen."}, "notes": ["La and Gd are ordered here on sites with like surroundings, over which a real sample may mix them at random. The conductivity is the ordered model's. Scattering by disorder is left out, so the disordered alloy's may be several times lower, above all where it mixes unlike masses.", "The conductivity is a mean over directions, for the perfect lattice as it is at 0 K, whether or not that survives to this temperature.", "The force constants were fitted to the forces in 142 randomly displaced supercells, with Born charges found by perturbation theory with PBEsol, on the crystal as relaxed in that.", "The forces are those of the ferromagnetic state that was calculated, at 0 K. Heat that the spins carry is left out, and so is their scattering of phonons. That scattering would lower the lattice's part, above all where the spins are disordered. In our test at 300 K, MnF₂, MnO and MnTe, and NiO and Fe₂O₃ with a U, came out at 0.7 to 1.4 times their measured conductivities, but Cr₂O₃ at 3.4 times.", "The strongest bonds set the cubic forces' share, which says little of a loosely held atom.", "The carriers' medians are weighted by the heat that each mode carries, and that of the free path needn't be the product of the other two. These medians follow whichever modes still carry the heat, so more scattering can raise them.", "Branches are counted from the lowest at each wavevector.", "The phonons' mesh has 150 wavevectors, and a listed mode's share of the heat is that of all its equivalent wavevectors together. The modes nearest Γ also stand for the longer waves that the mesh misses, so their shares, and those of the lowest frequencies, depend on the mesh.", "Tunnelling between branches is in the conductivity, and is left out of the shares of the heat and of the medians.", "An element's sites are numbered in the order in which the structure lists them.", "The heat capacity and the diffusivity too are the vibrations' alone.", "Wavevectors q are in the reciprocal axes of the conventional cell.", "The remaining notes are on the crystal's structure and ground state.", "The gap in r²SCAN is typically 20 to 30% too narrow, by our tests.", "r²SCAN can choose the wrong magnetic order, or give one to a crystal that really has none."], "caution": "The crystal's structure or ground state is in some doubt; see the notes after the results.", "values": {"conductivity_W_per_m_K": 6.1, "conductivity_by_axis_W_per_m_K": {"a": 5.7, "b": 6.2, "c": 6.0}, "principal_conductivities_W_per_m_K": [5.7, 6.2, 6.3], "isotopically_pure_conductivity_W_per_m_K": 6.1, "conductivity_in_100_nm_grains_W_per_m_K": 3.5, "conductivity_by_axis_within_one_100_nm_grain_W_per_m_K": {"a": 3.3, "b": 3.5, "c": 3.4}, "frequency_below_which_heat_is_carried_in_100_nm_grains_cm-1": {"50%": 57, "90%": 129}, "percent_of_heat_by_the_lowest_three_branches_in_100_nm_grains": 58, "lattice_thermal_diffusivity_mm2_per_s": 3.1, "isochoric_heat_capacity_MJ_per_m3_K": 1.97, "heat_carriers": {"median_free_path_nm": 92, "median_speed_km_per_s": 2.6, "median_lifetime_ps": 24, "percent_of_heat_capacity_that_carries_half_the_heat": 0.55}, "frequency_below_which_heat_is_carried_cm-1": {"50%": 46, "90%": 100}, "percent_of_heat_by_frequency_cm-1": {"0 to 20": 8, "20 to 40": 35, "40 to 60": 26, "60 to 80": 16, "80 to 100": 5, "100 to 120": 4, "120 to 140": 2, "over 140": 4}, "percent_of_heat_by_branch": {"1": 27, "2": 24, "3": 24, "4": 3, "5": 2, "6": 2, "7 to 120": 18}, "modes_that_carry_the_most_heat": [{"branch": 3, "at": "q = (0, 1/5, 0)", "equivalent_wavevectors": 2, "frequency_cm-1": 31, "speed_km_per_s": 5.2, "lifetime_ps": 73, "percent_of_heat": 3.9}, {"branch": 3, "at": "q = (1/3, 0, −1/5)", "equivalent_wavevectors": 2, "frequency_cm-1": 38, "speed_km_per_s": 5.3, "lifetime_ps": 41, "percent_of_heat": 2.9}, {"branch": 3, "at": "q = (1/3, 1/5, −1/5)", "equivalent_wavevectors": 4, "frequency_cm-1": 50, "speed_km_per_s": 5.2, "lifetime_ps": 24, "percent_of_heat": 2.7}, {"branch": 3, "at": "q = (0, 1/5, 1/5)", "equivalent_wavevectors": 4, "frequency_cm-1": 56, "speed_km_per_s": 5.2, "lifetime_ps": 20, "percent_of_heat": 2.5}, {"branch": 3, "at": "q = (0, 0, 1/5)", "equivalent_wavevectors": 2, "frequency_cm-1": 45, "speed_km_per_s": 5.2, "lifetime_ps": 30, "percent_of_heat": 2.5}, {"branch": 1, "at": "q = (1/3, 0, −1/5)", "equivalent_wavevectors": 2, "frequency_cm-1": 18, "speed_km_per_s": 2.6, "lifetime_ps": 140, "percent_of_heat": 2.3}, {"branch": 1, "at": "q = (1/3, 1/5, −1/5)", "equivalent_wavevectors": 4, "frequency_cm-1": 23, "speed_km_per_s": 2.4, "lifetime_ps": 91, "percent_of_heat": 2.2}, {"branch": 3, "at": "q = (1/3, 0, 0)", "equivalent_wavevectors": 2, "frequency_cm-1": 51, "speed_km_per_s": 5.1, "lifetime_ps": 30, "percent_of_heat": 2.1}], "heat_capacity_weighted_anharmonic_linewidth_percent_of_frequency": 2.3, "cubic_forces_at_classical_thermal_displacements_percent_of_harmonic": 15, "four_phonon_percent_of_heat_carrying_phonons_scattering": 3, "tunnelling_percent_of_conductivity": 10}, "structure": {"cell": {"a": 16.01, "b": 11.339, "c": 11.338, "beta": 134.86}, "sites": [["La", "2a", 0, 0.0005, 0], ["La", "2a", 0, 0.5, 0], ["La", "2b", 0, 0.5573, 0.5], ["La", "4c", 0.0006, 0.2776, 0.7494], ["La", "4c", 0.0019, 0.7813, 0.7497], ["La", "4c", 0.2198, 0.0301, 0.4716], ["La", "4c", 0.2222, 0.5286, 0.973], ["La", "4c", 0.2493, 0.2775, 0.7768], ["La", "4c", 0.2484, 0.7808, 0.7193], ["Gd", "2b", 0, 0.0606, 0.5], ["O", "4c", 0.0974, 0.9126, 0.4916], ["O", "4c", 0.1025, 0.1506, 0.2134], ["O", "4c", 0.1024, 0.4068, 0.7128], ["O", "4c", 0.1022, 0.6507, 0.9911], ["O", "4c", 0.1256, 0.1346, 0.769], ["O", "4c", 0.129, 0.4184, 0.2776], ["O", "4c", 0.1282, 0.6415, 0.4794], ["O", "4c", 0.1289, 0.9182, 0.9823], ["O", "4c", 0.1348, 0.1758, 0.5162], ["O", "4c", 0.1394, 0.3799, 0.0175], ["O", "4c", 0.1405, 0.6762, 0.7617], ["O", "4c", 0.14, 0.8804, 0.2638]], "relaxed_in": "r²SCAN", "starting_structure": "a guess, made by putting other elements into another crystal's structure, and relaxing or resizing it with learned potentials"}, "ground_state": {"method": "r²SCAN", "program": "dft", "energy_above_hull_meV_per_atom": 5, "magnetic_order": "ferromagnetic", "kind_of_order_is_decided_in_this_method": false}, "notes_on_the_results": {"notes": ["The direction of the lowest principal value lies 4° from a.", "The conductivity would be 3% higher without four-phonon scattering, and unchanged in the relaxation-time approximation.", "Our own correction for the longest sound waves, which phono3py's mesh samples poorly, gives 16% of the conductivity.", "The grains' walls are taken to scatter every phonon. The conductivity in grains includes 0.63 W/(m K) of tunnelling, which was calculated again with the walls' scattering added to the modes' widths. The values by axis within one grain include tunnelling.", "Tunnelling isn't calculated again for the mean values without four-phonon scattering and with one isotope of each element, but is held at 0.62 W/(m K).", "By the fitted force constants, the lowest optical mode at Γ is 75 cm⁻¹, with 94% of its kinetic energy on La (42% on La5 and 29% on La4); and the lowest mode of the waves that double the cell, at q = (0, 0, 1/2), is 47 cm⁻¹, moving the atoms mostly along a, with 88% of its kinetic energy on La (20% on La7 and 14% on La5) and 12% on O. A mode can be low because its atoms are heavy, so these shares needn't show which atom is held most loosely.", "A separate calculation of its harmonic spectrum, by frozen waves, found no imaginary mode at its own wavevectors.", "The remaining notes are on the crystal's structure and ground state.", "The magnetic order is undecided, since the lowest states are too close to rank with confidence. The spins lie 9.8 Å or more apart and hardly couple, so they would be paramagnetic at all but the lowest temperatures."]}, "run_times": {"this_property": ["Drawing of randomly displaced supercells: 10 s on 4 vCPUs (AMD EPYC).", "r²SCAN single point, 146 runs (spin-polarised): from 41 s (120 atoms, 2 k-points) to 4.5 min (200 atoms, 4 k-points) on 16 vCPUs, summing to 5.2 h.", "PBEsol single point, 2 runs (40 atoms, spin-polarised): 23 s (16 k-points) and 59 s (4×4×4 k-mesh) on 16 vCPUs (AMD EPYC).", "PBEsol relaxation (40 atoms, 16 k-points, spin-polarised, 5 steps): 36 s on 16 vCPUs (AMD EPYC).", "PBEsol single point with band energies, 2 runs (40 atoms, 4×4×4 k-mesh, spin-polarised): 96 s (bands at 11 k-points) and 2.2 min (bands at 53 k-points) on 16 vCPUs (AMD EPYC).", "PBEsol DFPT permittivity and Born charges with their ground state (40 atoms, 16 k-points, further k-points of its own for the field's response, spin-polarised): 2.1 min on 16 vCPUs (AMD EPYC).", "phono3py and FourPhonon, phonon Boltzmann transport with three-phonon scattering and randomly sampled four-phonon processes, after a fit of force constants to given forces (40 atoms, 150 three-phonon q-points): 53 min on 16 vCPUs (Intel Xeon).", "Together these used 99 vCPU-hours."]}}